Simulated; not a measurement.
{"formula": "YAgSi", "space_group": "P-62m", "property": "Seebeck coefficient against doping and temperature", "of": {"carriers": "electrons"}, "method": {"name": "Boltzmann equation at a constant relaxation time, on HSE06's bands with spin–orbit coupling, as our own script fitted them to its levels and r²SCAN's", "program": "The DFT code and BoltzTraP2 26.3.1", "known_error": "In our tests on five undoped semimetals at 300 K, it had the wrong sign in two, and missed the measured coefficients by 8 to 79 μV/K, while it gave another, Fe₂VAl, a false gap of about 1 eV. In later tests with the DFT code on ScAs and WSi₂, whose bands overlap by over 1 eV, it had the right signs, and missed their small coefficients by up to 7 μV/K. Our only test on a doped crystal whose bands overlap by over 0.1 eV in r²SCAN was Cu₃SbSe₄, which is really a semiconductor, and there it missed measured coefficients by up to 370 μV/K."}, "notes": ["BoltzTraP2 interpolated the bands from 421 k-points that symmetry leaves distinct, and misses further points near the edges by about 2 meV.", "Each mass is that of one parabolic band with as many electrons and the same conductivity or Seebeck coefficient. Those are of the electrons alone, and count the undoped crystal's own among them.", "The values without an axis are for grains of all orientations side by side.", "While one sign of carrier conducts, the coefficient depends on how the relaxation time changes with energy, and not on its length. The second set of values has scattering in proportion to the density of states, which in doped crystals missed measurements by more, nearly always falling short, and sometimes had the wrong sign. Among undoped semimetals it had the measured sign in CoSi, NbP, NbAs, TaAs and ScAs, but on r²SCAN's bands not in Fe₂VAl.", "Doping only moves the Fermi level in the static crystal's bands, which is crude at 10²¹ per cm³. Phonon drag and polarons are left out, and whether the crystal can be so doped or so heated isn't calculated."], "caution": "Some of these results are doubtful; see the notes after them.", "structure": {"cell": {"a": 7.041, "c": 4.191}, "sites": [["Y", "3f", 0.4173, 0, 0], ["Ag", "3g", 0.7503, 0, 0.5], ["Si", "1a", 0, 0, 0], ["Si", "2d", "1/3", "2/3", 0.5]], "relaxed_in": "r²SCAN", "starting_structure": "a calculated one from the Materials Project"}, "values": {"net_doping_per_cm3": [1e+18, 1e+19, 1e+20, 1e+21], "seebeck_coefficient_microvolt_per_K": {"300 K": [-22, -22, -24, -14], "600 K": [-21, -22, -29, -32], "900 K": [-13, -14, -22, -43]}, "seebeck_coefficient_with_scattering_by_density_of_states_microvolt_per_K": {"300 K": [-27, -27, -31, -2], "600 K": [-29, -30, -37, -16], "900 K": [-22, -23, -28, -24]}, "seebeck_coefficient_by_axis_microvolt_per_K": {"a": {"300 K": [-6, -7, -11, -6], "600 K": [0, -1, -11, -29], "900 K": [13, 12, 2, -42]}, "c": {"300 K": [-30, -30, -31, -18], "600 K": [-34, -34, -39, -34], "900 K": [-30, -30, -36, -44]}}, "conductivity_over_relaxation_time_1e18_per_ohm_m_s": {"300 K": [31, 31, 33, 64], "600 K": [35, 36, 37, 62], "900 K": [41, 41, 42, 62]}, "conductivity_over_relaxation_time_by_axis_1e18_per_ohm_m_s": {"a": {"300 K": [17, 17, 17, 33], "600 K": [20, 20, 20, 32], "900 K": [24, 24, 24, 32]}, "c": {"300 K": [60, 60, 65, 130], "600 K": [67, 67, 71, 120], "900 K": [76, 77, 79, 120]}}, "undoped_seebeck_coefficient_microvolt_per_K": {"300 K": -22, "600 K": -21, "900 K": -13}, "undoped_seebeck_coefficient_with_scattering_by_density_of_states_microvolt_per_K": {"300 K": -27, "600 K": -29, "900 K": -22}, "undoped_seebeck_coefficient_by_axis_microvolt_per_K": {"a": {"300 K": -6, "600 K": 1, "900 K": 14}, "c": {"300 K": -30, "600 K": -34, "900 K": -30}}, "undoped_conductivity_over_relaxation_time_1e18_per_ohm_m_s": {"300 K": 31, "600 K": 35, "900 K": 41}, "undoped_conductivity_over_relaxation_time_by_axis_1e18_per_ohm_m_s": {"a": {"300 K": 17, "600 K": 20, "900 K": 24}, "c": {"300 K": 60, "600 K": 67, "900 K": 76}}, "undoped_carriers_of_each_sign_per_cm3": {"300 K": 1.8e+20, "600 K": 2.3e+20, "900 K": 3.1e+20}, "fermi_level_above_the_conduction_band_bottom_eV": {"300 K": [0.1, 0.11, 0.12, 0.32], "600 K": [0.11, 0.11, 0.13, 0.31], "900 K": [0.11, 0.11, 0.13, 0.31]}, "conductivity_mass_in_electron_masses": {"300 K": [0.27, 0.27, 0.28, 0.44], "600 K": [0.31, 0.31, 0.32, 0.46], "900 K": [0.36, 0.36, 0.37, 0.5]}, "seebeck_mass_in_electron_masses": {"300 K": [0.89, 0.89, 0.89, 0.49], "600 K": [0.87, 0.87, 0.87, 0.64], "900 K": [0.83, 0.83, 0.82, 0.68]}, "highest_power_factor_over_relaxation_time_1e10_W_per_m_K2_s": {"300 K": 3.7, "600 K": 8.3, "900 K": 11}, "doping_at_that_power_factor_per_cm3": {"300 K": 6e+20, "600 K": 6e+20, "900 K": 1e+21}, "seebeck_coefficient_at_that_power_factor_microvolt_per_K": {"300 K": -27, "600 K": -41, "900 K": -44}, "overlap_of_these_bands_eV": 0.25}, "ground_state": {"method": "r²SCAN", "program": "dft", "energy_above_hull_meV_per_atom": 0, "magnetic_order": "none"}, "notes_on_the_results": {"notes": ["The bands are r²SCAN's, corrected by a fit to HSE06's own levels at 39 k-points. Near the edges the fit misses a point that is left out of it by about 7 meV, on average.", "The bands have an overlap of 0.25 eV, against an overlap of 0.26 eV in r²SCAN with spin–orbit coupling. A narrow gap or an overlap can change much with the method, and these results with it. HSE06 was made self-consistent on a thin k-mesh, which can widen a narrow gap by about 0.05 eV.", "Within 0.3 eV of their bottom, the conduction bands have minima at a point near k = (0.18, 0.18, 0) (6 valleys). Here k is in the reciprocal axes of the conventional cell. Valleys with a barrier of under 15 meV between them count as one.", "If the real crystal has a gap, even HSE06 may leave it too narrow or closed, since the structure was relaxed without one, which can move the bonds that set it.", "The undoped crystal's own electrons and holes change the coefficient by 10 μV/K or more up to 10²⁰ per cm³ at 300 K, up to 10²⁰ at 600 K and up to 10²¹ at 900 K, and the second set's often at heavier doping and lower temperature too. Those values hang on the overlap, and on giving electrons and holes the same relaxation time.", "The undoped values hang on the overlap, and the coefficient above all on the assumption that electrons and holes have the same relaxation time.", "The highest power factor is sought among the dopings of 10¹⁷ to 10²¹ per cm³ that give the coefficient the carriers' own sign, and leave the Fermi level within 0.5 eV of the overlap. At 300, 600 and 900 K its coefficient is under 100 μV/K in size, so the carriers' own conduction of heat would leave a poor thermoelectric."]}, "run_times": {"this_property": ["r²SCAN+SOC single point with band energies, 9 runs (9 atoms, 360 k-points): from 17 s (bands at 3 k-points) to 50 s (bands at 94 k-points) on 16 vCPUs (AMD EPYC), summing to 5.0 min.", "Gaussian-process model of a hybrid's correction to the bands, 3 runs: 2 to 3 s each on 4 vCPUs (AMD EPYC), summing to 7 s.", "HSE06+SOC single point with band energies, 2 runs (9 atoms, 36 k-points, light settings): 5.9 min (bands at 12 k-points) and 8.7 min (bands at 18 k-points) on 16 vCPUs (AMD EPYC).", "BoltzTraP2, band interpolation and Boltzmann transport (9 atoms, 18 bands, 421 irreducible k-points): 22 s on 4 vCPUs (AMD EPYC).", "BoltzTraP2, band interpolation and search for valleys (9 atoms, 18 bands, 421 irreducible k-points): 17 s on 4 vCPUs (AMD EPYC).", "Together these used 5.3 vCPU-hours."]}}